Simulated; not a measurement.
{"formula": "ScWN3", "space_group": "R3c", "property": "Bader charges", "method": {"name": "r²SCAN, with Bader's analysis of the density", "program": "our DFT code", "known_error": "In our tests on over 100 crystals, our DFT code's and VASP's mean charges of an element differed by 0.01 e in the median, and by about 0.3 e at most, in perchlorates, where our DFT code's match a calculation with all the electrons."}, "notes": ["A Bader charge is not an oxidation state: in a salt it's usually smaller, and in an alloy it also counts how the atoms share the space.", "Our own script averages the atoms' charges, and gives any maximum of the density on a bond between two like atoms of a non-metal or metalloid to those atoms.", "The values leave out spin–orbit coupling.", "The remaining notes are on the crystal's structure and ground state.", "The gap in r²SCAN is typically 20 to 30% too narrow, by our tests.", "With spin–orbit coupling a gap in r²SCAN is usually too narrow, so it needn't be nearer the real one than the gap without."], "values": {"mean_charges_e": {"Sc": 2.0, "W": 2.62, "N": -1.54}, "mean_basin_volumes_Å3": {"Sc": 8.9, "W": 10.0, "N": 13.0}}, "structure": {"cell": {"a": 5.318, "c": 14.16}, "sites": [["Sc", "6a", 0, 0, 0], ["W", "6a", 0, 0, 0.2207], ["N", "18b", 0.0545, 0.3402, 0.2782]], "relaxed_in": "r²SCAN", "starting_structure": "a calculated one from the Alexandria database"}, "ground_state": {"method": "r²SCAN", "program": "our DFT code", "energy_above_hull_meV_per_atom": 49, "magnetic_order": "none"}, "run_times": {"this_property": ["Our DFT code, r²SCAN single point with Bader charges (10 atoms, 7×7×7 k-mesh): 11 s on 4 vCPUs (AMD EPYC)."]}}